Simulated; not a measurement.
{"formula": "TaNi15Cu4", "space_group": "P4/mmm", "property": "magnetic ground state among collinear orders", "method": {"name": "r²SCAN", "program": "dft", "known_error": "On metals of V to Ni other than oxides and halides in our tests, it told rightly whether a magnet has a net moment or is an antiferromagnet in 82 of 96, made strong magnets' net moments 14% too large on average, and gave moments to 13 of 22 that have no magnetic order. Its competing phases and elements may have used any of our builds. Put on one zero, their energies agreed within 0.13 meV per atom in nine of ten, but about one magnetic run in fifty ended in another state."}, "notes": ["The moments are spins alone, and a site's is that within a sphere whose radius is about 0.4 of its atom's shortest bond.", "A label such as Ni2 counts that element's sites, in the structure's order.", "The values with spin–orbit coupling rest on a further run, with no atom moved and the spins started along c. All the others leave it out.", "Moments that are too large can reverse the polarisation's sign, as they do in iron.", "In our tests r²SCAN made most magnetic metals' net moments too large, a few by over half. A weak moment can be several times too large, and even a large one may not be real."], "caution": "Some of these results are doubtful; see the notes after them.", "values": {"magnetic_order": "ferromagnetic", "kind_of_order_is_decided_in_this_method": false, "net_moment_μB_per_formula_unit": 6.34, "magnetisation_T": 0.34, "site_moments_μB": {"Ta": -0.05, "Ni2": 0.6, "Ni3": 0.59, "Ni4": 0.64, "Ni5": 0.2, "Ni6": 0.64}, "spin_polarisation_at_fermi_level_percent": -56, "with_spin_orbit": {"sizes_of_spin_moments_μB": {"Ni": {"from": 0.03, "to": 0.65}}, "net_spin_moment_μB_per_formula_unit": 6.47}, "without_it_on_the_same_k_points": {"sizes_of_spin_moments_μB": {"Ni": {"from": 0.03, "to": 0.65}}, "net_spin_moment_μB_per_formula_unit": 6.49}, "list_of_orders": [{"order": "parallel spins", "energy_meV_per_magnetic_atom": 0}, {"order": "spins opposed in none of the Ni4–Ni6 pairs at 2.47 Å, none of the Ni4–Ni4 pairs at 3.42 Å and all of the Ni5–Ni5 pairs at 3.67 Å", "energy_meV_per_magnetic_atom": 0.4}, {"order": "spins opposed in half of the Ni4–Ni6 pairs at 2.47 Å, none of the Ni4–Ni4 pairs at 3.42 Å and none of the Ni5–Ni5 pairs at 3.67 Å", "energy_meV_per_magnetic_atom": 13.9}]}, "structure": {"cell": {"a": 3.545, "c": 17.45}, "sites": [["Ta", "1a", 0, 0, 0], ["Ni", "1c", 0.5, 0.5, 0], ["Ni", "2e", 0, 0.5, 0.5], ["Ni", "2h", 0.5, 0.5, 0.2047], ["Ni", "2h", 0.5, 0.5, 0.4019], ["Ni", "4i", 0, 0.5, 0.1051], ["Ni", "4i", 0, 0.5, 0.3033], ["Cu", "2g", 0, 0, 0.2056], ["Cu", "2g", 0, 0, 0.4016]], "relaxed_in": "r²SCAN", "starting_structure": "a calculated one from the Alexandria database"}, "ground_state": {"method": "r²SCAN", "program": "dft", "energy_above_hull_meV_per_atom": 44}, "notes_on_the_results": {"notes": ["By their coarse meshes of k-points, the list's energies can be several meV off.", "The polarisation is averaged over about 0.1 eV, and is negative since it favours the minority spin.", "The magnetic order is undecided, since the lowest states are too close to rank with confidence. One of them has opposed spins and no net moment, and the values are for another.", "This is the lowest state found from 35 collinear starts. The list's distances and energies, per magnetic atom, are from rougher runs with fewer k-points, on the structure relaxed from parallel spins. With the full k-points, and relaxed only where that promised a gain, the best other state lies 0.5 meV per magnetic atom higher. The list leaves out further states, from +15.7 up. The atoms that count as magnetic here are 2/3 of the Ni."]}}